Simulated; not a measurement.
{"formula": "CHN5O3", "space_group": "Cc", "property": "Bader charges", "method": {"name": "r²SCAN+rVV10, with Bader's analysis of the density", "program": "our DFT code", "known_error": "In our tests on over 100 crystals, our DFT code's and VASP's mean charges of an element differed by 0.01 e in the median, and by about 0.3 e at most, in perchlorates, where our DFT code's match a calculation with all the electrons."}, "notes": ["Sites are numbered by element in the order of the structure's list, and are given only where an element's atoms differ by 0.05 e or more.", "A Bader charge is not an oxidation state: in a salt it's usually smaller, and in an alloy it also counts how the atoms share the space.", "Our own script averages the atoms' charges, and gives any maximum of the density on a bond between two like atoms of a non-metal or metalloid to those atoms.", "The remaining notes are on the crystal's structure and ground state.", "In a crystal of molecules, the gap in r²SCAN+rVV10 was typically 35 to 45% narrower than by G₀W₀ in our tests."], "values": {"mean_charges_e": {"C": 1.48, "H": 0.65, "N": -0.11, "O": -0.52}, "charges_of_unlike_sites_e": {"N1": 0.4, "N2": 0.25, "N3": 0.01, "N4": -0.58, "N5": -0.65, "O1": -0.67, "O2": -0.45, "O3": -0.45}, "mean_basin_volumes_Å3": {"C": 5.7, "H": 1.5, "N": 10.4, "O": 15.3}}, "structure": {"cell": {"a": 7.875, "b": 8.96, "c": 6.082, "beta": 99.42}, "sites": [["C", "4a", 0, 0.1403, 0], ["H", "4a", 0.0238, 0.3809, 0.2814], ["N", "4a", 0.1802, 0.13, 0.9855], ["N", "4a", 0.2451, 0.399, 0.4515], ["N", "4a", 0.2659, 0.2809, 0.5833], ["N", "4a", 0.3856, 0.4538, 0.3943], ["N", "4a", 0.4322, 0.2542, 0.6141], ["O", "4a", 0.0925, 0.4593, 0.3812], ["O", "4a", 0.2244, 0.027, 0.8769], ["O", "4a", 0.274, 0.2263, 0.0809]], "relaxed_in": "r²SCAN+rVV10", "starting_structure": "a measured one from the Crystallography Open Database"}, "ground_state": {"method": "r²SCAN+rVV10", "program": "our DFT code", "energy_above_hull_meV_per_atom": 694, "magnetic_order": "none"}, "notes_on_the_results": {"notes": ["The remaining notes are on the crystal's structure and ground state.", "Its volume ends 6% smaller than in the measured structure from which it began. The calculation leaves out thermal and zero-point expansion."]}, "run_times": {"this_property": ["Our DFT code, r²SCAN+rVV10 single point with Bader charges (20 atoms, 180 k-points): 12 s on 16 vCPUs (AMD EPYC)."]}}